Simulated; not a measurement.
{"formula": "K2MoOCl5", "space_group": "Pnma", "property": "band gap", "method": {"name": "HSE06, without phonons or spin–orbit coupling", "program": "dft", "known_error": "In our one test on a magnet of a 4d or 5d metal HSE06's gap was about 2 eV wider than the measured one, and in 44 magnetic insulators of 3d metals it missed by 0.7 eV on average."}, "notes": ["Excitations within a partly filled d shell can absorb light far below this gap.", "An atomic sphere holds only a third to three quarters of a 4d or 5d ion's spin.", "Coordinates of k are in the reciprocal axes of the conventional cell.", "The remaining notes are on the crystal's structure and ground state.", "r²SCAN+U+rVV10 can choose the wrong magnetic order, or give one to a crystal that really has none.", "A U can give moments to a compound with one d electron that really has none, as it does the metal SrVO₃, and VO₂, whose ions really pair."], "caution": "The crystal's structure or ground state is in some doubt; see the notes after the results.", "structure": {"cell": {"a": 13.173, "b": 9.821, "c": 6.765}, "sites": [["K", "8d", 0.1432, 0.0019, 0.1749], ["Mo", "4c", 0.4053, 0.25, 0.1733], ["O", "4c", 0.5034, 0.25, 0.0189], ["Cl", "4c", 0.2487, 0.25, 0.4078], ["Cl", "4c", 0.2753, 0.25, 0.923], ["Cl", "4c", 0.5003, 0.25, 0.4792], ["Cl", "8d", 0.1071, 0.5056, 0.6936]], "relaxed_in": "r²SCAN+U+rVV10 (U = 2.7 eV on Mo)", "starting_structure": "a measured one from the Crystallography Open Database"}, "values": {"band_gap_eV": 3.08, "gap_type": "direct", "valence_top_at": "Γ", "conduction_bottom_at": "Γ", "least_direct_gap_eV": 3.08, "sizes_of_the_largest_moments_within_atomic_spheres_μB": {"Mo": 0.4}}, "ground_state": {"method": "r²SCAN+U+rVV10", "program": "dft", "energy_above_hull_meV_per_atom": 0, "band_gap_eV": 2.89, "magnetic_order": "antiferromagnetic"}, "notes_on_the_results": {"notes": ["The conduction bands are as low at a point near k = (0, 0.5, 0.33), to within 0.01 eV.", "The remaining notes are on the crystal's structure and ground state.", "The gap in r²SCAN+U+rVV10 may be too narrow, but a U on Mo or W can also open a gap in a crystal that is really a metal."]}, "run_times": {"this_property": ["HSE06 single point with band energies, 2 runs (36 atoms, 12 k-points, bands at 2 k-points, spin-polarised): 11 to 12 min each on 32 vCPUs (AMD EPYC).", "PBEsol+U single point, 2 runs (36 atoms, 4 k-points, spin-polarised): 25 to 37 s each on 4 vCPUs (AMD EPYC).", "PBEsol+U search for the lowest filling of the orbitals (36 atoms, 4 k-points, spin-polarised, light settings): 21 s on 4 vCPUs (AMD EPYC).", "Together these used 12 vCPU-hours."]}}